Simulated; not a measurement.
{"formula": "FeBO3", "space_group": "R-3c", "property": "refractive index and optical absorption", "method": {"name": "r²SCAN+U by independent particles, moved to HSE06's gap, without excitons, local fields, phonons or spin–orbit coupling", "program": "dft", "known_error": "We have no test on magnets, and in our tests on 54 other crystals with direct gaps over 1.2 eV, it missed the refractive index measured below the gap by 3% on average."}, "notes": ["In a magnet one shift for all transitions is crude, and those within an ion's own shell, which colour many such crystals, are missing.", "The onsets share the error of HSE06's gap. In our tests on 44 magnetic insulators of 3d metals, HSE06 missed the measured gap, mostly an edge of absorption, by 0.7 eV on average, and was usually too wide.", "Coordinates of k are in the reciprocal axes of the conventional cell.", "The remaining notes are on the crystal's structure and ground state.", "In our tests on oxides, the gap in r²SCAN with a U missed measured ones by 0.5 eV on average, and was about as often too wide as too narrow.", "r²SCAN+U can choose the wrong magnetic order, or give one to a crystal that really has none."], "values": {"refractive_index_at_long_wavelengths": 2.04, "electronic_permittivity": 4.18, "refractive_index_at_589_nm": 2.13, "refractive_index_at_589_nm_by_polarisation": {"across c": 2.15, "along c": 2.08}, "birefringence_at_long_wavelengths": 0.071, "birefringence_at_589_nm": 0.073, "abbe_number": 16, "onset_of_direct_absorption_at_1_per_μm_eV": 3.73, "onset_above_band_gap_eV": 0.06, "onset_of_direct_absorption_at_10_per_μm_eV": 3.92, "direct_absorption_at_589_nm_per_μm": 0, "efficiency_of_an_ideal_solar_cell_0.5_μm_thick_by_direct_absorption_percent": 0.5}, "measured": ["The measured refractive index is 2.022, for light of 1,150 nm polarised along c, by spectroscopic ellipsometry, on a single crystal (Markovin et al., JETP Letters, 2007).", "The measured refractive index is 2.101, for light of 1,150 nm polarised in the basal plane, by spectroscopic ellipsometry, on a single crystal (Markovin et al., JETP Letters, 2007).", "The exciton's binding lowers it too, and only some calculations include that. It can lie above a calculated one where the gap is indirect or forbidden, or where it is read from a Tauc plot, which depends on the kind of transition that is assumed.", "An index that is measured with visible or near-infrared light lies above its long-wavelength limit, and the more so the nearer the light is to the gap.", "Measured: refractive index 2.1 (calcite type, single crystal, at 525 nm)."], "structure": {"cell": {"a": 4.633, "c": 14.535}, "sites": [["Fe", "6b", 0, 0, 0], ["B", "6a", 0, 0, 0.25], ["O", "18e", 0.2972, 0, 0.25]], "relaxed_in": "r²SCAN+U (U = 2.5 eV on Fe)", "starting_structure": "a measured one from the Crystallography Open Database"}, "ground_state": {"method": "r²SCAN+U", "program": "dft", "energy_above_hull_meV_per_atom": 0, "magnetic_order": "antiferromagnetic"}, "notes_on_the_results": {"notes": ["Every transition is moved up by 1.04 eV, which makes the least direct gap 3.67 eV, as in HSE06. That is also its band gap.", "The transition across r²SCAN+U's least direct gap, at the zone-boundary point k = (0.5, 0, 0.5), is weak: its Kane energy 2|p|²/m is 0.06 eV, as a mean over polarisations (0.02 across c and 0.14 along c). No transition at that point up to 3.0 eV higher has a mean Kane energy of 1 eV.", "The polarisations' onsets lie close together: their spread, from where one reaches 1 per μm to where all do, is 0.06 eV.", "Up to 11 eV, the mean ε₂, smoothed, has peaks of 5.0 at 4.3 eV, 5.6 at 5.1 eV and 2.6 at 6.9 eV."]}, "run_times": {"this_property": ["HSE06 single point with band energies (10 atoms, 108 k-points, bands at 4 k-points, spin-polarised): 81 s on 16 vCPUs (AMD EPYC).", "r²SCAN+U single point with independent-particle optics, 2 runs (10 atoms, 448 k-points, spin-polarised): 19 s (1 k-point for the optics, 25 empty bands) and 19 min (34 empty bands) on 4 vCPUs.", "Together these used 97 vCPU-minutes."]}}